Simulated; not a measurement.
{"formula": "C15H13FN2S", "space_group": "P-1", "property": "orbital make-up of the electronic states", "method": {"name": "r²SCAN+rVV10, with Löwdin's projections of the states", "program": "our DFT code", "known_error": "In our tests on 61 crystals, our DFT code and VASP agreed within 0.05 eV on a centre and 1 point on a share nine times in ten, but another choice of orbitals often changes a share by 10 to 60% of itself, and typically moves a centre by 0.1 eV, or by 0.3 for an early metal's d and 0.7 for a metal's p."}, "notes": ["Our DFT code projects the states on free atoms' orbitals, made orthogonal by Löwdin's method, and our own script averages over energy, so counts and shares are approximate.", "A shell's centre is the mean energy of the middle 80% of its filled states, over all its element's atoms, and its marks are the means around their 10% and 90% points. Its count includes its share of the bonds, so a formally empty shell has one too.", "What a shell has below the lowest energy that is counted, as in the 2s bands of N, O and F, is left out, so its count can be short.", "Energies are from the valence-band top, and states are counted down to −12 eV. A shell may have gaps between its marks, so its centre is a mean and needn't be a level. Weight in a distant band can pull a mark far out, and the centre too.", "The shares of the highest filled and the lowest empty state are means over any states that are degenerate with them. Those within 0.3 eV can differ, since a flatter band nearby can outweigh that state.", "The rest of the states lies in shells that aren't named, such as most elements' outer s, or in no orbital, as between the atoms.", "The remaining notes are on the crystal's structure and ground state.", "In a crystal of molecules, the gap in r²SCAN+rVV10 was typically 35 to 45% narrower than by G₀W₀ in our tests."], "caution": "The crystal's structure or ground state is in some doubt; see the notes after the results.", "structure": {"cell": {"a": 8.081, "b": 8.894, "c": 9.632, "alpha": 111.24, "beta": 103.06, "gamma": 95.91}, "sites": [["C", "2i", 0.0016, 0.1363, 0.1991], ["C", "2i", 0.0445, 0.7366, 0.9845], ["C", "2i", 0.064, 0.7528, 0.3929], ["C", "2i", 0.0805, 0.6052, 0.4068], ["C", "2i", 0.1112, 0.8366, 0.9156], ["C", "2i", 0.128, 0.3323, 0.0605], ["C", "2i", 0.1792, 0.2031, 0.2426], ["C", "2i", 0.1956, 0.8917, 0.4659], ["C", "2i", 0.236, 0.5967, 0.4987], ["C", "2i", 0.2997, 0.9139, 0.9686], ["C", "2i", 0.3505, 0.8801, 0.5555], ["C", "2i", 0.3731, 0.7334, 0.5729], ["C", "2i", 0.4174, 0.3505, 0.236], ["C", "2i", 0.4572, 0.2722, 0.3376], ["C", "2i", 0.4831, 0.3329, 0.7469], ["H", "2i", -0.0259, 0.4995, 0.3456], ["H", "2i", 0.0427, 0.9417, 0.7469], ["H", "2i", 0.1303, 0.7167, 0.0775], ["H", "2i", 0.1867, 0.4062, 0.0096], ["H", "2i", 0.1804, 1.0045, 0.4502], ["H", "2i", 0.2523, 0.4817, 0.5096], ["H", "2i", 0.3194, 1.029, 0.9524], ["H", "2i", 0.3565, 0.9395, 0.091], ["H", "2i", 0.3714, 0.8329, 0.9013], ["H", "2i", 0.3799, 0.6704, 0.2399], ["H", "2i", 0.4333, 0.2694, 0.8115], ["H", "2i", 0.4097, 0.2758, 0.6247], ["H", "2i", 0.4577, 0.9854, 0.6113], ["N", "2i", 0.2376, 0.3024, 0.1731], ["N", "2i", 0.3115, 0.1836, 0.3414], ["S", "2i", 0.4552, 0.5437, 0.8345], ["F", "2i", 0.0869, 0.2385, 0.697]], "relaxed_in": "r²SCAN+rVV10", "starting_structure": "a measured one from the Crystallography Open Database"}, "values": {"filled_shells": {"C 2p": {"electrons_per_atom": 2.8, "centre_eV": -5.35, "lower_mark_eV": -9.6, "upper_mark_eV": -1.5}, "H 1s": {"electrons_per_atom": 0.7, "centre_eV": -5.97, "lower_mark_eV": -9.8, "upper_mark_eV": -3.7}, "N 2p": {"electrons_per_atom": 3.3, "centre_eV": -5.0, "lower_mark_eV": -10.0, "upper_mark_eV": -1.3}, "S 3p": {"electrons_per_atom": 3.9, "centre_eV": -2.94, "lower_mark_eV": -6.6, "upper_mark_eV": -0.6}, "F 2p": {"electrons_per_atom": 5.3, "centre_eV": -6.48, "lower_mark_eV": -9.6, "upper_mark_eV": -3.7}}, "shares_within_0.3_eV_of_the_valence_band_top_percent": {"C 2p": 66, "S 3p": 20, "N 2p": 9, "H 1s": 2, "F 2p": 1, "the rest": 3}, "shares_within_0.3_eV_of_the_conduction_band_bottom_percent": {"C 2p": 85, "N 2p": 7, "H 1s": 2, "F 2p": 1, "the rest": 5}, "shares_of_the_highest_filled_state_percent": {"C 2p": 68, "S 3p": 19, "N 2p": 8, "H 1s": 2, "F 2p": 1, "the rest": 2}, "shares_of_the_lowest_empty_state_percent": {"C 2p": 83, "N 2p": 10, "H 1s": 2, "the rest": 4}}, "ground_state": {"method": "r²SCAN+rVV10", "program": "our DFT code", "energy_above_hull_meV_per_atom": 220, "magnetic_order": "none"}, "notes_on_the_results": {"notes": ["The remaining notes are on the crystal's structure and ground state.", "Its volume ends 9% smaller and its cell's a ends 7% shorter than in the measured structure from which it began. The calculation leaves out thermal and zero-point expansion."]}, "run_times": {"this_property": ["Our DFT code, r²SCAN+rVV10 single point with density of states (64 atoms, 36 k-points, 392-point k-mesh for the density of states): 99 s on 16 vCPUs (AMD EPYC)."]}}